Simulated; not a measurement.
{"formula": "BaSr4Ca15", "space_group": "P4/mmm", "property": "electric field gradients and quadrupole couplings", "method": {"name": "r²SCAN", "program": "dft", "known_error": "In our tests on 74 crystals, none a known magnet or with a U, 83 quadrupole couplings lay typically 10% from the measured ones, but small ones can be far off, and in four salts with nearly degenerate d orbitals Fe's Mössbauer splittings were mostly 1.6 to 3 times too large."}, "notes": ["The gradients are for atoms at rest. Vzz is the tensor's principal value of largest size. A coupling is the size of eQVzz/h, for the isotope's tabulated quadrupole moment Q (Stone, IAEA, INDC(NDS)-0833, 2021). A site's number counts its element's sites in the structure's order."], "caution": "Some of these results are doubtful; see the notes after them.", "structure": {"cell": {"a": 5.726, "c": 28.559}, "sites": [["Ba", "1a", 0, 0, 0], ["Sr", "2g", 0, 0, 0.2014], ["Sr", "2g", 0, 0, 0.4004], ["Ca", "1c", 0.5, 0.5, 0], ["Ca", "2e", 0, 0.5, 0.5], ["Ca", "2h", 0.5, 0.5, 0.202], ["Ca", "2h", 0.5, 0.5, 0.4005], ["Ca", "4i", 0, 0.5, 0.1027], ["Ca", "4i", 0, 0.5, 0.301]], "relaxed_in": "r²SCAN", "starting_structure": "a calculated one from the Alexandria database"}, "values": {"sites": {"Ba": {"Vzz_1e21_V_per_m2": 0.34, "asymmetry": 0.0, "Vzz_axis": "along c", "isotope": "137Ba", "quadrupole_coupling_size_MHz": 1.93, "highest_NQR_line_MHz": 0.965}, "Sr1": {"Vzz_1e21_V_per_m2": null}, "Sr2": {"Vzz_1e21_V_per_m2": null}, "Ca1": {"Vzz_1e21_V_per_m2": -0.97, "asymmetry": 0.0, "isotope": "43Ca", "quadrupole_coupling_size_MHz": 0.955, "highest_NQR_line_MHz": 0.205}, "Ca2": {"Vzz_1e21_V_per_m2": -0.13, "asymmetry": 0.32, "isotope": "43Ca", "quadrupole_coupling_size_MHz": 0.133, "highest_NQR_line_MHz": 0.028}, "Ca3": {"Vzz_1e21_V_per_m2": -0.01}, "Ca4": {"Vzz_1e21_V_per_m2": -0.18, "asymmetry": 0.0, "isotope": "43Ca", "quadrupole_coupling_size_MHz": 0.173, "highest_NQR_line_MHz": 0.037}, "Ca5": {"Vzz_1e21_V_per_m2": -0.3, "asymmetry": 0.27, "isotope": "43Ca", "quadrupole_coupling_size_MHz": 0.297, "highest_NQR_line_MHz": 0.063}, "Ca6": {"Vzz_1e21_V_per_m2": -0.18, "asymmetry": 0.11, "isotope": "43Ca", "quadrupole_coupling_size_MHz": 0.18, "highest_NQR_line_MHz": 0.039}}}, "ground_state": {"method": "r²SCAN", "program": "dft", "energy_above_hull_meV_per_atom": 23, "magnetic_order": "antiferromagnetic"}, "notes_on_the_results": {"notes": ["The run for the nuclei lost most of the crystal's weak moments, so its values aren't those of the magnetic state.", "In 10²¹ V/m², Vzz comes out as −0.14 (asymmetry 0.00) at Sr1 and −0.04 (asymmetry 0.00) at Sr2. That isn't given as a value, since it changes much with the k-points.", "At Ba, a coarser mesh of k-points changes the gradient by 14%.", "At Ca1, Ca2, Ca3, Ca4, Ca5 and Ca6, a coarser mesh of k-points may change the gradient by up to a quarter, or by 0.04 × 10²¹ V/m² where it is small.", "At Ca3 the asymmetry comes out as 0.00, and 43Ca's coupling and highest NQR line as 0.012 and 0.003 MHz. Only Vzz is given as a value, and it shows only that the gradient is near zero, since in a metal so small a one may be mostly the k-mesh's noise.", "The remaining notes are on the crystal's structure and ground state.", "DFT often gives a metal weak moments that the real one lacks, so this one's may not be real."]}, "run_times": {"this_property": ["r²SCAN single point with electric field gradients, 2 runs (40 atoms, spin-polarised): 4.6 min (32 k-points) and 6.7 min (64 k-points) on 16 vCPUs (AMD EPYC)."]}}